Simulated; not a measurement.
{"formula": "Na4CaP2", "space_group": "R-3m", "property": "spin–orbit splittings at the band edges", "method": {"name": "r²SCAN with spin–orbit coupling", "program": "dft", "known_error": "In our tests on 11 semiconductors with no atom heavier than tellurium, r²SCAN's split-off energies were typically 5% under the measured ones (in Carrier and Wei, arXiv:cond-mat/0403409), while its gaps are usually too narrow, and its spin splittings have had only one test against measurement (Sakano et al., arXiv:1205.3005)."}, "notes": ["The bands, and so the gap, were made self-consistent with spin–orbit coupling, with no atom moved.", "The crystal has an inversion, which with time reversal keeps every level twofold, so no band's spins are split.", "Coordinates of k are in the reciprocal axes of the conventional cell.", "The remaining notes are on the crystal's structure and ground state.", "The gap in r²SCAN is typically 20 to 30% too narrow, by our tests."], "values": {"r²SCAN_gap_without_the_coupling_eV": 1.5, "r²SCAN_gap_with_the_coupling_eV": 1.49, "valence_top_at": "near k = (0.06, 0.06, 0)", "conduction_bottom_at": "Γ", "valence_spin_splitting_meV": 0, "valence_spin_splitting_coefficient_α_eV_Å": 0, "conduction_spin_splitting_meV": 0, "conduction_spin_splitting_coefficient_α_eV_Å": 0}, "structure": {"cell": {"a": 4.788, "c": 23.724}, "sites": [["Na", "6c", 0, 0, 0.1375], ["Na", "6c", 0, 0, 0.3995], ["Ca", "3a", 0, 0, 0], ["P", "6c", 0, 0, 0.2615]], "relaxed_in": "r²SCAN", "starting_structure": "a calculated one from the Open Quantum Materials Database"}, "ground_state": {"method": "r²SCAN", "program": "dft", "energy_above_hull_meV_per_atom": 68, "magnetic_order": "none"}, "notes_on_the_results": {"notes": ["Without the coupling, neither edge is a threefold level that lies clear of the other bands, so no split-off energy is given."]}, "run_times": {"this_property": ["r²SCAN+SOC single point with band energies (7 atoms, 64 k-points, with a search for the band edges over many further k-points): 7 s on 16 vCPUs (Intel Xeon)."]}}